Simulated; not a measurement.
{"formula": "Ag2AlBS4", "space_group": "I-4", "property": "point defect", "of": {"defect": "S vacancy"}, "method": {"name": "HSE06 supercell at one k-point, with the atoms held where r²SCAN left them after a search in PBEsol, and corrected for its size", "program": "VASP 6.6.1, with our DFT code for the band gap and the permittivities, and pydefect 0.10.1 for the correction", "known_error": "Seven anion vacancies' levels were 0.5 eV from measured ones on average."}, "notes": ["Charges from +2 to −4 were calculated, in a supercell of 48 atoms whose images lie 10.0 Å apart. There, at one mean-value k-point, away from Γ, VASP relaxed 20 defect structures with PBEsol, and then, with r²SCAN, the best at each charge that the defect held. A relaxation stops, often at its first step in the second functional, once it is predicted to gain under 4 meV more in the first or 8 meV in the second, and that gain is counted. One that runs out of steps may have up to 50 meV left. The size correction (after Kumagai and Oba) uses a static permittivity of 8.0 to 8.7 by axis.", "The remaining notes are on the crystal's structure and ground state.", "r²SCAN puts Cu's and Ag's filled d levels too high, so such a compound's gap is typically 0.6 to 1.1 eV too narrow, and can close."], "caution": "Some of these results are doubtful; see the notes after them.", "structure": {"cell": {"a": 5.59, "c": 9.546}, "sites": [["Ag", "2a", 0, 0, 0], ["Ag", "2c", 0, 0.5, 0.25], ["Al", "2b", 0, 0, 0.5], ["B", "2d", 0, 0.5, 0.75], ["S", "8g", 0.1821, 0.2784, 0.6353]], "relaxed_in": "r²SCAN", "starting_structure": "a calculated one from the Alexandria database"}, "values": {"host_band_gap_eV": 3.23, "stable_charges": [2, 0, -1], "further_charges_may_be_stable": true, "transition_levels": [{"charges": "+2/0", "above_valence_band_eV": 0.95, "below_conduction_band_eV": 2.28}, {"charges": "0/-1", "above_valence_band_eV": 2.54, "below_conduction_band_eV": 0.69}]}, "ground_state": {"method": "r²SCAN", "program": "our DFT code", "energy_above_hull_meV_per_atom": 28, "magnetic_order": "none"}, "notes_on_the_results": {"notes": ["VASP then ran HSE06 on seven of the defect's structures and on the perfect cell, with the atoms held. Those are the states that were stable in r²SCAN or might become so, and the hybrid hasn't tested any other charge. The valence-band top is the perfect cell's highest level, moved by r²SCAN's step from its k-point to the true top, and the gap of 3.2 eV is HSE06's by our DFT code.", "The study in r²SCAN has these doubts. A charge more negative than −2 would be unusual for this defect, and isn't counted. Whether a charge more negative than −1 is stable isn't known, since that turns on an energy that this method can't give. The hybrid ran only on its structures, so a level beside a charge of −3 isn't settled here either.", "At a charge of −2 it was run only without spin, between two states that have spin. So a lower state there may have been missed, and the level that skips it isn't settled.", "As the Fermi level rises through the gap, the defect's charge seems to go from +2 to 0, then −1, then −3. (+2/0) lies 0.95 eV above the valence-band top and 2.28 eV below the conduction-band bottom. It takes more than one electron at once (negative U), and there the charge +1 lies 0.45 eV higher. (0/−1) lies 2.54 eV above the valence-band top and 0.69 eV below the conduction-band bottom. (−1/−3) isn't settled, and came out 3.03 eV above the valence-band top and 0.20 eV below the conduction-band bottom. It takes more than one electron at once, but there the charge −2 lies 0.01 eV higher, so near that a negative U isn't shown.", "Counting from the valence-band top, the study from r²SCAN's energies, in the same gap, has (+2/0) at 0.86 eV; (0/−1) at 2.48 eV; (−1/−3) at 3.02 eV. Not all of that study's levels are settled.", "At a charge of +2, its nearest B (at first 1.94 Å away) moves about 0.6 Å outwards, and its nearest Al (at first 2.26 Å away) moves about 0.95 Å outwards. At a charge of 0, one Ag atom nearby moves 1.0 Å towards the site, and then has 2 Ag at 2.68 to 3.05 Å, 1 Al at 2.69 Å and 3 S at 2.69 to 3.21 Å, while one other Ag atom moves 0.8 Å towards the site. At a charge of −1, with one unpaired electron and 57% of the atoms' spin on one B and one Ag, one Ag atom nearby moves 1.9 Å towards the site, and then has 1 B at 2.27 Å, 1 Al at 2.54 Å and 1 Ag at 2.67 Å. At a charge of −3, with one unpaired electron and 61% of the atoms' spin on one B and one Ag, one Ag atom nearby moves 2.4 Å, into the empty site, and then has 1 B at 2.29 Å, 2 Al at 2.50 to 2.67 Å and 2 Ag at 2.63 to 2.71 Å, while one other Ag atom moves 1.6 Å towards the site.", "That near the conduction-band bottom, and at so high a charge, (−1/−3) may not lie in the gap at all, given the error of the correction for the cell's size. At a charge of −3 the defect has more electrons than its kind usually holds. The extra electrons may be trapped on the host's atoms beside it, and no run shows whether they would be lower if trapped far away.", "At a charge of −3 it has in effect become Ag on S's site beside a vacancy of Ag. No barrier to that change was calculated, so a plain vacancy may persist, with other levels. Only the nearest neighbours are listed, so longer bonds may be left out.", "HSE06 often makes so wide a gap too narrow, by a few tenths of an eV or, in the widest, by over 2 eV, so levels may lie further from one edge or both than is given, and one just inside the true gap may be missed."]}, "run_times": {"this_property": ["Our DFT code, r²SCAN single point (8 atoms, 4×4×4 k-mesh): 12 s on 4 vCPUs (AMD EPYC 7R43).", "Our DFT code, HSE06 single point with band energies (8 atoms, 4×4×4 k-mesh, bands at 1 k-point): 19 s on 16 vCPUs (Intel Xeon).", "Our DFT code, r²SCAN single point with band energies (8 atoms, 128 k-points, bands at 4 k-points): 8 s on 4 vCPUs (Intel Xeon Platinum 8488C).", "Our DFT code, r²SCAN DFPT Γ-point phonons, permittivity and Born charges with their ground state (8 atoms, 5×5×5 k-mesh, further k-points of its own for the field's response): 19 s on 16 vCPUs (AMD EPYC).", "pydefect, finite-size charge corrections, 28 runs: 2 to 3 s each on 4 vCPUs, summing to 63 s.", "Its runs, timed or not, include those on the perfect crystal, and the semilocal search for the defect's structures."]}}